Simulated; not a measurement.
{"formula": "Ba3CaTc2O9", "space_group": "P-3m1", "property": "orbital make-up of the electronic states", "method": {"name": "r²SCAN, with Löwdin's projections of the states", "program": "our DFT code", "known_error": "In our tests on 61 crystals, our DFT code and VASP agreed within 0.05 eV on a centre and 1 point on a share nine times in ten, but another choice of orbitals often changes a share by 10 to 60% of itself, and typically moves a centre by 0.1 eV, or by 0.3 for an early metal's d and 0.7 for a metal's p."}, "notes": ["Our DFT code projects the states on free atoms' orbitals, made orthogonal by Löwdin's method, and our own script averages over energy, so counts and shares are approximate.", "A shell's centre is the mean energy of the middle 80% of its filled states, over all its element's atoms, and its marks are the means around their 10% and 90% points. Its count includes its share of the bonds, so a formally empty shell has one too.", "What a shell has below the lowest energy that is counted, as in the 2s bands of N, O and F, is left out, so its count can be short.", "Energies are from the valence-band top, and states are counted down to −12 eV, or −17 for Ba 5p. A shell may have gaps between its marks, so its centre is a mean and needn't be a level. Weight in a distant band can pull a mark far out, and the centre too.", "The shares of the highest filled and the lowest empty state are means over any states that are degenerate with them. Those within 0.3 eV can differ, since a flatter band nearby can outweigh that state.", "The rest of the states lies in shells that aren't named, such as most elements' outer s, or in no orbital, as between the atoms. Most metals' empty p shells aren't projected on, so their neighbours' counts and shares take in part of that weight.", "The empty d shells of Ba and Ca are projected on for the shares, and not for the counts.", "The d shells of Ba and Ca are wide enough to take in part of the neighbours' states, so their weight in the filled states can be too high.", "These states are calculated without spin–orbit coupling, which would split Ba 5p.", "The remaining notes are on the crystal's structure and ground state.", "r²SCAN can choose the wrong magnetic order, or give one to a crystal that really has none."], "caution": "The crystal's structure or ground state is in some doubt; see the notes after the results.", "values": {"filled_shells": {"Ba 5p": {"electrons_per_atom": 5.9, "centre_eV": -12.15, "lower_mark_eV": -12.5, "upper_mark_eV": -11.1}, "Tc 4d": {"electrons_per_atom": 4.6, "centre_eV": -4.47, "lower_mark_eV": -6.6, "upper_mark_eV": -0.3}, "O 2p": {"electrons_per_atom": 5.0, "centre_eV": -3.59, "lower_mark_eV": -5.9, "upper_mark_eV": -1.9}}, "shares_within_0.3_eV_of_the_valence_band_top_percent": {"Tc 4d": 53, "O 2p": 41, "Ba 5d": 3, "Ca 3d": 1, "the rest": 2}, "shares_within_0.3_eV_of_the_conduction_band_bottom_percent": {"Tc 4d": 57, "O 2p": 36, "Ba 5d": 4, "Ca 3d": 1, "the rest": 2}, "shares_of_the_highest_filled_state_percent": {"Tc 4d": 52, "O 2p": 43, "Ba 5d": 3, "the rest": 2}, "shares_of_the_lowest_empty_state_percent": {"Tc 4d": 58, "O 2p": 33, "Ba 5d": 5, "Ca 3d": 1, "the rest": 2}}, "structure": {"cell": {"a": 5.822, "c": 7.176}, "sites": [["Ba", "1a", 0, 0, 0], ["Ba", "2d", "1/3", "2/3", 0.3337], ["Ca", "1b", 0, 0, 0.5], ["Tc", "2d", "1/3", "2/3", 0.8399], ["O", "3e", 0.5, 0, 0], ["O", "6i", 0.1791, 0.8209, 0.688]], "relaxed_in": "r²SCAN", "starting_structure": "a calculated one from the Alexandria database"}, "ground_state": {"method": "r²SCAN", "program": "our DFT code", "energy_above_hull_meV_per_atom": 0, "magnetic_order": "antiferromagnetic", "kind_of_order_is_decided_in_this_method": false}, "notes_on_the_results": {"notes": ["The highest energy at which Ba 5p holds most of the states is −11.71 eV, and the next band begins 4.40 eV above that.", "The remaining notes are on the crystal's structure and ground state.", "The magnetic order is in doubt, since the runs that ranked the orders may have filled the orbitals differently.", "In its magnetic order, a distortion strains the crystal by up to 1.5% and shifts atoms by up to 0.02 Å, which is averaged out in the structure that is given.", "Without a U, the gap in r²SCAN of a compound with moments on an open d shell can be several times too narrow."]}, "run_times": {"this_property": ["Our DFT code, r²SCAN single point with density of states, 2 runs (30 atoms, 6×6×6 k-mesh, 11×11×11 k-mesh for the density of states, spin-polarised): 6.2 to 8.7 min each on 16 vCPUs (Intel Xeon).", "Of these, the runs added for the analysis of the shells (methods run: r²SCAN) used 2.3 vCPU-hours.", "Of these, the runs added for the analysis of the band edges (methods run: r²SCAN) used 99 vCPU-minutes.", "A calculation may also rest on runs that weren't added for it."]}}